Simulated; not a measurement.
{"formula": "Li3AgSe2", "space_group": "Ibam", "property": "relaxed structure and formation energy", "method": {"name": "r²SCAN", "program": "dft", "known_error": "On compounds other than oxides and halides in our tests, it missed measured formation enthalpies by 0.06 eV per atom and volumes by 1.6% on average. Its competing phases and elements may have used any of our builds. Put on one zero, their energies agreed within 0.13 meV per atom in nine of ten, but about one magnetic run in fifty ended in another state."}, "notes": ["A learned potential took the relaxation's first steps, and DFT finished it. No distortion of lower symmetry was looked for, except any that an order of spins or orbitals brings, so the crystal may be unstable against one.", "The hull is built from a list of measured and predicted phases of these elements, in the same method. Most of those were relaxed by a learned potential and then loosely by DFT, which in a few left the potential's cell as it was.", "In our tests the cohesive energies of 22 transition metals missed by 0.4 eV per atom on average, and a compound carries its elements' errors in proportion.", "A label such as Li1 counts that element's sites, in the structure's order.", "The formation energy is relative to bcc Li, fcc Ag and trigonal Se.", "Our list of phases has no other structure of this formula, so none was compared.", "r²SCAN puts Cu's and Ag's filled d levels too high, so such a compound's gap is typically 0.6 to 1.1 eV too narrow, and can close."], "structure": {"cell": {"a": 6.165, "b": 12.195, "c": 6.303}, "sites": [["Li", "4a", 0, 0, 0.25], ["Li", "8g", 0, 0.2679, 0.25], ["Ag", "4d", 0.5, 0, 0], ["Se", "8j", 0.2107, 0.1397, 0]], "relaxed_in": "r²SCAN", "before_relaxation": {"source": "a calculated one, made by putting other elements into a structure from the Materials Project or the Crystallography Open Database and relaxing it with the learned potential PET-OMat", "space_group": "Ibam", "cell": {"a": 6.185, "b": 12.147, "c": 6.395}, "sites": [["Li", "4a", 0, 0, 0.25], ["Li", "8g", 0, 0.2695, 0.25], ["Ag", "4d", 0.5, 0, 0], ["Se", "8j", 0.209, 0.1403, 0]]}}, "values": {"formation_energy_eV_per_atom": -1.087, "energy_above_hull_meV_per_atom": 18, "cohesive_energy_eV_per_atom": 3.2, "band_gap_eV": 2.7, "gap_is_direct": true, "least_direct_gap_eV": 2.7, "density_g_per_cm3": 4.02, "volume_Å3_per_atom": 19.75, "magnetic_order": "none", "dimensions_of_bonding": 3, "is_polar": false, "nearest_neighbours_Å": {"Ag–Se": 2.47, "Li–Se": 2.57}, "neighbours": {"Li1": "4 Se at 2.66 Å [LiSe₄ tetrahedron, angles 100 to 122°]", "Li2": "4 Se (2 at 2.57 and 2 at 2.63 Å) [LiSe₄ tetrahedron, angles 104 to 129°]", "Ag": "2 Se at 2.47 Å (180° apart) and 2 Ag at 3.15 Å", "Se": "1 Ag at 2.47 Å and 6 Li (2 at 2.57, 2 at 2.63 and 2 at 2.66 Å)"}, "shortest_distances_of_other_pairs_Å": {"Li–Li": 3.11, "Li–Ag": 3.24}, "lowest_mixture_of_other_formulas": [{"formula": "Li2Se", "space_group": "Fm-3m", "share_of_atoms": 0.75, "formation_energy_eV_per_atom": -1.429, "structure_is_from": "the Materials Project"}, {"formula": "Ag2Se", "space_group": "P2_12_12_1", "share_of_atoms": 0.25, "formation_energy_eV_per_atom": -0.132, "structure_is_from": "the Materials Project"}], "energy_above_that_mixture_meV_per_atom": 18}, "notes_on_the_results": {"notes": ["Through its 4 Se, Li1 shares edges with 4 Li, and corners with 12 Li (Li–Se–Li 104 to 164°). Through its 4 Se, Li2 shares edges with 5 Li, and corners with 10 Li (Li–Se–Li 104 to 164°). That count leaves out Ag.", "The relaxed crystal is itself among the listed phases, one from Alexandria.", "No moments survive from a start with parallel spins.", "The band gap is direct, at the zone-boundary point k = (0, 1, 0). The conduction bands are as low at a point near k = (0, 0.13, 0), to within 0.01 eV. Here k is in the reciprocal axes of the conventional cell."]}, "run_times": {"relaxation_and_ground_state": ["The learned potential PET-MAD, first guess at the structure, which DFT may not use (12 atoms): 9 s on 4 vCPUs (AMD EPYC).", "r²SCAN single point, 2 runs (12 atoms): 15 s (36 k-points, spin-polarised) and 19 s (180 k-points) on 4 vCPUs (Intel Xeon).", "r²SCAN relaxation (12 atoms, 36 k-points, 5 steps): 13 s on 4 vCPUs (Intel Xeon).", "r²SCAN single point with band energies, 3 runs (12 atoms, 36 k-points): from 10 s (bands at 8 k-points) to 22 s (bands at 76 k-points) on 4 vCPUs (Intel Xeon), summing to 43 s.", "Together these used 6.6 vCPU-minutes."]}}